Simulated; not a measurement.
{"material": "amorphous Ta₀.₆Ti₀.₄O₂.₃ on 4H-SiC", "family": "amorphous insulators on GaN and silicon carbide", "design": {"channel": "4H-SiC", "host": "Ta", "guest": "Ti", "share": 0.4, "nitrogen": 0}, "what": "one periodic stack of amorphous Ta₀.₆Ti₀.₄O₂.₃ and 4H-SiC(0001), with two interfaces", "formula": "Ta18Ti12C120H24O81Si120", "method": "Quenched from the melt with the learned potential PET-MAD, and partly relaxed in r²SCAN with the channel's inner planes held. The barriers use this stack's line-up, HSE06 edges for the channel, and dielectric-dependent PBE0 edges for the vibrating glass. The channel is two mirrored halves, whose backs are capped with hydrogen and face each other across a gap.", "check_against_measurements": {"summary": "Barriers for holes were compared with 18 photoemission values from three groups, mostly of simple oxides on GaN. A change of insulator within one group's values was 0.63 eV off, against 1.03 eV for predicting no change, but among the metal oxides alone it was hardly better than predicting no change. Barriers for electrons failed the same check (1.6 eV off, no better than no change), and oxynitrides, the interface's own dipole and the other properties are unchecked.", "properties": {"barrier for holes": {"bar": "missed, with an error in a change of 0.63 eV, where 0.5 was allowed and predicting no change gives 1.03", "least_change_taken_as_resolved": "0.65 eV"}}, "failed": {"barrier for electrons": "an error in a change of 1.63 eV, against a bar of 0.50 and 1.60 for predicting no change"}}, "caveats": ["The hybrid's gaps of these glasses can miss those of real films by about 2 eV either way. Silica's is 9.9 eV against a measured 8.9 (Afanas'ev and Stesmans, 2000), and MgO's barriers on GaN are 2.3 eV for holes and 0.1 for electrons, against a measured 1.2 and 2.8 (Supardan and colleagues, 2019)."], "caution": "Some of these results are doubtful; see the notes after them.", "quench_ps": 13.8, "barriers_ev": {"electrons": 0.224, "holes": 1.94}, "r2scan_gap_at_one_k_point_ev": 2.113, "largest_force_left_ev_angstrom": 0.08, "structure_from_learned_potential": {"lattice_angstrom": [[9.228, 5.328, 0.0], [-9.228, 5.328, 0.0], [0.0, 0.0, 45.357]], "sites_fractional": [["Si", 0.9968, 0.5049, 0.6014], ["Si", 0.1648, 0.8384, 0.6048], ["Si", 0.9976, 0.0015, 0.6046], ["Si", 0.1655, 0.3394, 0.6046], ["Si", 0.3305, 0.6696, 0.6043], ["Si", 0.3288, 0.1674, 0.6044], ["Si", 0.5006, 0.504, 0.603], ["Si", 0.6675, 0.8357, 0.6039], ["Si", 0.4954, 0.9995, 0.6044], ["Si", 0.664, 0.3344, 0.6049], ["Si", 0.8297, 0.6693, 0.6041], ["Si", 0.8297, 0.1738, 0.6062], ["C", 0.1656, 0.6716, 0.5899], ["C", 0.3311, 0.0023, 0.5901], ["C", 0.1635, 0.1705, 0.591], ["C", 0.3321, 0.5035, 0.5905], ["C", 0.4987, 0.834, 0.5908], ["C", 0.4975, 0.3335, 0.5907], ["C", 0.666, 0.67, 0.5891], ["C", 0.833, 0.0065, 0.5914], ["C", 0.6627, 0.1677, 0.591], ["C", 0.8288, 0.5015, 0.59], ["C", 0.9978, 0.8352, 0.5903], ["C", 0.998, 0.3364, 0.5903], ["Si", 0.1668, 0.668, 0.5485], ["Si", 0.333, 0.0004, 0.5488], ["Si", 0.1659, 0.1673, 0.549], ["Si", 0.3331, 0.5007, 0.5488], ["Si", 0.4997, 0.8331, 0.5489], ["Si", 0.4996, 0.3328, 0.5489], ["Si", 0.6668, 0.6674, 0.5483], ["Si", 0.8334, 0.0015, 0.5493], ["Si", 0.6659, 0.1668, 0.5492], ["Si", 0.832, 0.5002, 0.5485], ["Si", 0.9996, 0.8336, 0.5489], ["Si", 0.9994, 0.3331, 0.5487], ["C", 0.1667, 0.5, 0.5349], ["C", 0.3333, 0.8333, 0.5349], ["C", 0.1667, 1.0, 0.5349], ["C", 0.3333, 0.3333, 0.5349], ["C", 0.5, 0.6667, 0.5349], ["C", 0.5, 0.1667, 0.5349], ["C", 0.6667, 0.5, 0.5349], ["C", 0.8333, 0.8333, 0.5349], ["C", 0.6667, 1.0, 0.5349], ["C", 0.8333, 0.3333, 0.5349], ["C", 0.0, 0.6667, 0.5349], ["C", 0.0, 0.1667, 0.5349], ["Si", 0.1667, 0.5, 0.4932], ["Si", 0.3333, 0.8333, 0.4932], ["Si", 0.1667, 1.0, 0.4932], ["Si", 0.3333, 0.3333, 0.4932], ["Si", 0.5, 0.6667, 0.4932], ["Si", 0.5, 0.1667, 0.4932], ["Si", 0.6667, 0.5, 0.4932], ["Si", 0.8333, 0.8333, 0.4932], ["Si", 0.6667, 1.0, 0.4932], ["Si", 0.8333, 0.3333, 0.4932], ["Si", 0.0, 0.6667, 0.4932], ["Si", 0.0, 0.1667, 0.4932], ["C", 0.1667, 0.6667, 0.4793], ["C", 0.3333, 0.0, 0.4793], ["C", 0.1667, 0.1667, 0.4793], ["C", 0.3333, 0.5, 0.4793], ["C", 0.5, 0.8333, 0.4793], ["C", 0.5, 0.3333, 0.4793], ["C", 0.6667, 0.6667, 0.4793], ["C", 0.8333, 0.0, 0.4793], ["C", 0.6667, 0.1667, 0.4793], ["C", 0.8333, 0.5, 0.4793], ["C", 0.0, 0.8333, 0.4793], ["C", 0.0, 0.3333, 0.4793], ["Si", 0.1667, 0.6667, 0.4376], ["Si", 0.3333, 0.0, 0.4376], ["Si", 0.1667, 0.1667, 0.4376], ["Si", 0.3333, 0.5, 0.4376], ["Si", 0.5, 0.8333, 0.4376], ["Si", 0.5, 0.3333, 0.4376], ["Si", 0.6667, 0.6667, 0.4376], ["Si", 0.8333, 0.0, 0.4376], ["Si", 0.6667, 0.1667, 0.4376], ["Si", 0.8333, 0.5, 0.4376], ["Si", 0.0, 0.8333, 0.4376], ["Si", 0.0, 0.3333, 0.4376], ["C", 1.0, 0.5, 0.4239], ["C", 0.1667, 0.8333, 0.4239], ["C", 0.0, 0.0, 0.4239], ["C", 0.1667, 0.3333, 0.4239], ["C", 0.3333, 0.6667, 0.4239], ["C", 0.3333, 0.1667, 0.4239], ["C", 0.5, 0.5, 0.4239], ["C", 0.6667, 0.8333, 0.4239], ["C", 0.5, 1.0, 0.4239], ["C", 0.6667, 0.3333, 0.4239], ["C", 0.8333, 0.6667, 0.4239], ["C", 0.8333, 0.1667, 0.4239], ["Si", 1.0, 0.5, 0.3821], ["Si", 0.1667, 0.8333, 0.3821], ["Si", 0.0, 0.0, 0.3821], ["Si", 0.1667, 0.3333, 0.3821], ["Si", 0.3333, 0.6667, 0.3821], ["Si", 0.3333, 0.1667, 0.3821], ["Si", 0.5, 0.5, 0.3821], ["Si", 0.6667, 0.8333, 0.3821], ["Si", 0.5, 1.0, 0.3821], ["Si", 0.6667, 0.3333, 0.3821], ["Si", 0.8333, 0.6667, 0.3821], ["Si", 0.8333, 0.1667, 0.3821], ["C", 0.1667, 0.6667, 0.3682], ["C", 0.3333, 0.0, 0.3682], ["C", 0.1667, 0.1667, 0.3682], ["C", 0.3333, 0.5, 0.3682], ["C", 0.5, 0.8333, 0.3682], ["C", 0.5, 0.3333, 0.3682], ["C", 0.6667, 0.6667, 0.3682], ["C", 0.8333, 0.0, 0.3682], ["C", 0.6667, 0.1667, 0.3682], ["C", 0.8333, 0.5, 0.3682], ["C", 0.0, 0.8333, 0.3682], ["C", 0.0, 0.3333, 0.3682], ["H", 0.1667, 0.6667, 0.3446], ["H", 0.3333, 0.0, 0.3446], ["H", 0.1667, 0.1667, 0.3446], ["H", 0.3333, 0.5, 0.3446], ["H", 0.5, 0.8333, 0.3446], ["H", 0.5, 0.3333, 0.3446], ["H", 0.6667, 0.6667, 0.3446], ["H", 0.8333, 0.0, 0.3446], ["H", 0.6667, 0.1667, 0.3446], ["H", 0.8333, 0.5, 0.3446], ["H", 0.0, 0.8333, 0.3446], ["H", 0.0, 0.3333, 0.3446], ["Si", 0.996, 0.4983, 0.9997], ["Si", 0.1676, 0.8355, 0.0009], ["Si", 0.9985, 0.0029, 0.0021], ["Si", 0.1627, 0.331, 0.9999], ["Si", 0.3318, 0.6637, 0.9998], ["Si", 0.3316, 0.1663, 0.9997], ["Si", 0.4978, 0.5003, 0.0017], ["Si", 0.6644, 0.832, 0.001], ["Si", 0.5016, 0.9997, 0.9995], ["Si", 0.6615, 0.3404, 0.9983], ["Si", 0.8379, 0.6761, 0.9969], ["Si", 0.8283, 0.165, 0.0016], ["C", 0.1645, 0.6654, 0.013], ["C", 0.3357, 0.0014, 0.0137], ["C", 0.1671, 0.1681, 0.0144], ["C", 0.3291, 0.4979, 0.0142], ["C", 0.4974, 0.832, 0.014], ["C", 0.4961, 0.3326, 0.0144], ["C", 0.6684, 0.6678, 0.0135], ["C", 0.8295, 0.9994, 0.0151], ["C", 0.6643, 0.1712, 0.0128], ["C", 0.8322, 0.5045, 0.0121], ["C", 0.001, 0.8363, 0.014], ["C", 0.9968, 0.3327, 0.0139], ["Si", 0.1662, 0.6662, 0.0552], ["Si", 0.3341, 0.0005, 0.0554], ["Si", 0.1673, 0.1673, 0.0557], ["Si", 0.3323, 0.4994, 0.0556], ["Si", 0.4993, 0.833, 0.0555], ["Si", 0.4993, 0.3328, 0.0556], ["Si", 0.6678, 0.667, 0.0552], ["Si", 0.8325, 0.9997, 0.0562], ["Si", 0.666, 0.1678, 0.0551], ["Si", 0.8329, 0.5011, 0.0546], ["Si", 0.9997, 0.8333, 0.0555], ["Si", 0.9995, 0.3334, 0.0556], ["C", 0.1667, 0.5, 0.0693], ["C", 0.3333, 0.8333, 0.0693], ["C", 0.1667, 1.0, 0.0693], ["C", 0.3333, 0.3333, 0.0693], ["C", 0.5, 0.6667, 0.0693], ["C", 0.5, 0.1667, 0.0693], ["C", 0.6667, 0.5, 0.0693], ["C", 0.8333, 0.8333, 0.0693], ["C", 0.6667, 1.0, 0.0693], ["C", 0.8333, 0.3333, 0.0693], ["C", 0.0, 0.6667, 0.0693], ["C", 0.0, 0.1667, 0.0693], ["Si", 0.1667, 0.5, 0.111], ["Si", 0.3333, 0.8333, 0.111], ["Si", 0.1667, 1.0, 0.111], ["Si", 0.3333, 0.3333, 0.111], ["Si", 0.5, 0.6667, 0.111], ["Si", 0.5, 0.1667, 0.111], ["Si", 0.6667, 0.5, 0.111], ["Si", 0.8333, 0.8333, 0.111], ["Si", 0.6667, 1.0, 0.111], ["Si", 0.8333, 0.3333, 0.111], ["Si", 0.0, 0.6667, 0.111], ["Si", 0.0, 0.1667, 0.111], ["C", 0.1667, 0.6667, 0.1249], ["C", 0.3333, 0.0, 0.1249], ["C", 0.1667, 0.1667, 0.1249], ["C", 0.3333, 0.5, 0.1249], ["C", 0.5, 0.8333, 0.1249], ["C", 0.5, 0.3333, 0.1249], ["C", 0.6667, 0.6667, 0.1249], ["C", 0.8333, 0.0, 0.1249], ["C", 0.6667, 0.1667, 0.1249], ["C", 0.8333, 0.5, 0.1249], ["C", 0.0, 0.8333, 0.1249], ["C", 0.0, 0.3333, 0.1249], ["Si", 0.1667, 0.6667, 0.1665], ["Si", 0.3333, 0.0, 0.1665], ["Si", 0.1667, 0.1667, 0.1665], ["Si", 0.3333, 0.5, 0.1665], ["Si", 0.5, 0.8333, 0.1665], ["Si", 0.5, 0.3333, 0.1665], ["Si", 0.6667, 0.6667, 0.1665], ["Si", 0.8333, 0.0, 0.1665], ["Si", 0.6667, 0.1667, 0.1665], ["Si", 0.8333, 0.5, 0.1665], ["Si", 0.0, 0.8333, 0.1665], ["Si", 0.0, 0.3333, 0.1665], ["C", 1.0, 0.5, 0.1803], ["C", 0.1667, 0.8333, 0.1803], ["C", 0.0, 0.0, 0.1803], ["C", 0.1667, 0.3333, 0.1803], ["C", 0.3333, 0.6667, 0.1803], ["C", 0.3333, 0.1667, 0.1803], ["C", 0.5, 0.5, 0.1803], ["C", 0.6667, 0.8333, 0.1803], ["C", 0.5, 1.0, 0.1803], ["C", 0.6667, 0.3333, 0.1803], ["C", 0.8333, 0.6667, 0.1803], ["C", 0.8333, 0.1667, 0.1803], ["Si", 1.0, 0.5, 0.222], ["Si", 0.1667, 0.8333, 0.222], ["Si", 0.0, 0.0, 0.222], ["Si", 0.1667, 0.3333, 0.222], ["Si", 0.3333, 0.6667, 0.222], ["Si", 0.3333, 0.1667, 0.222], ["Si", 0.5, 0.5, 0.222], ["Si", 0.6667, 0.8333, 0.222], ["Si", 0.5, 1.0, 0.222], ["Si", 0.6667, 0.3333, 0.222], ["Si", 0.8333, 0.6667, 0.222], ["Si", 0.8333, 0.1667, 0.222], ["C", 0.1667, 0.6667, 0.236], ["C", 0.3333, 0.0, 0.236], ["C", 0.1667, 0.1667, 0.236], ["C", 0.3333, 0.5, 0.236], ["C", 0.5, 0.8333, 0.236], ["C", 0.5, 0.3333, 0.236], ["C", 0.6667, 0.6667, 0.236], ["C", 0.8333, 0.0, 0.236], ["C", 0.6667, 0.1667, 0.236], ["C", 0.8333, 0.5, 0.236], ["C", 0.0, 0.8333, 0.236], ["C", 0.0, 0.3333, 0.236], ["H", 0.1667, 0.6667, 0.2595], ["H", 0.3333, 0.0, 0.2595], ["H", 0.1667, 0.1667, 0.2595], ["H", 0.3333, 0.5, 0.2595], ["H", 0.5, 0.8333, 0.2595], ["H", 0.5, 0.3333, 0.2595], ["H", 0.6667, 0.6667, 0.2595], ["H", 0.8333, 0.0, 0.2595], ["H", 0.6667, 0.1667, 0.2595], ["H", 0.8333, 0.5, 0.2595], ["H", 0.0, 0.8333, 0.2595], ["H", 0.0, 0.3333, 0.2595], ["O", 0.1361, 0.3134, 0.9639], ["O", 0.077, 0.0476, 0.7542], ["O", 0.6715, 0.3444, 0.6415], ["O", 0.9722, 0.651, 0.7175], ["Ti", 0.8206, 0.8344, 0.8408], ["O", 0.5143, 0.5062, 0.6383], ["O", 0.786, 0.529, 0.7632], ["O", 0.5702, 0.7745, 0.7443], ["Ta", 0.6353, 0.2491, 0.8806], ["Ti", 0.3601, 0.8497, 0.668], ["Ti", 0.7815, 0.285, 0.6745], ["O", 0.2974, 0.095, 0.7957], ["O", 0.7914, 0.2363, 0.8622], ["Ta", 0.1224, 0.0936, 0.7933], ["Ta", 0.4167, 0.9032, 0.8797], ["O", 0.825, 0.0113, 0.9181], ["O", 0.6363, 0.6224, 0.8502], ["O", 0.3104, 0.6675, 0.6407], ["O", 0.699, 0.5829, 0.9158], ["O", 0.8794, 0.7913, 0.8782], ["O", 0.2971, 0.9612, 0.6884], ["O", 0.6614, 0.8395, 0.9649], ["O", 0.4873, 0.0734, 0.8591], ["O", 0.1965, 0.6566, 0.6893], ["Ta", 0.3738, 0.3033, 0.7221], ["O", 0.325, 0.1557, 0.9633], ["O", 0.8384, 0.6659, 0.8161], ["O", 0.4889, 0.7912, 0.9125], ["O", 0.9981, 0.512, 0.6381], ["O", 0.1779, 0.847, 0.965], ["O", 0.6446, 0.3604, 0.9631], ["O", 0.3704, 0.6422, 0.7953], ["Ta", 0.9021, 0.7493, 0.9166], ["O", 0.8241, 0.1981, 0.6416], ["O", 0.8244, 0.0434, 0.743], ["O", 0.9784, 0.3712, 0.689], ["O", 0.4816, 0.9806, 0.6401], ["O", 0.4943, 0.4999, 0.9663], ["O", 0.4013, 0.4618, 0.9157], ["Ta", 0.4358, 0.5885, 0.7578], ["O", 0.9954, 0.9009, 0.6911], ["O", 0.7771, 0.9299, 0.6947], ["Ta", 0.6431, 0.9632, 0.7232], ["Ta", 0.5493, 0.4221, 0.9328], ["O", 0.9885, 0.9612, 0.819], ["O", 0.1874, 0.5555, 0.9096], ["O", 0.6029, 0.3651, 0.8544], ["O", 0.8304, 0.7792, 0.7399], ["O", 0.7425, 0.432, 0.6949], ["O", 0.1187, 0.5317, 0.8285], ["O", 0.8589, 0.7056, 0.9615], ["O", 0.7087, 0.6556, 0.6882], ["O", 0.614, 0.064, 0.9037], ["O", 0.4181, 0.1837, 0.7438], ["Ta", 0.9851, 0.4676, 0.9222], ["O", 0.0007, 0.6514, 0.9107], ["O", 0.7931, 0.3802, 0.9081], ["O", 0.0409, 0.5407, 0.7633], ["Ta", 0.2428, 0.7385, 0.8217], ["O", 0.9981, 0.9862, 0.6409], ["Ta", 0.38, 0.0101, 0.7674], ["Ti", 0.9226, 0.5629, 0.7918], ["O", 0.8223, 0.1502, 0.9648], ["O", 0.9886, 0.486, 0.9631], ["O", 0.5483, 0.0277, 0.7507], ["O", 0.7955, 0.9713, 0.8596], ["O", 0.3902, 0.9066, 0.8002], ["O", 0.1444, 0.2734, 0.8022], ["Ti", 0.6345, 0.4843, 0.6643], ["O", 0.6861, 0.8368, 0.6396], ["O", 0.2902, 0.3829, 0.7467], ["O", 0.477, 0.3724, 0.6867], ["O", 0.1663, 0.3647, 0.6409], ["O", 0.2127, 0.1673, 0.6981], ["Ti", 0.2387, 0.9903, 0.9383], ["O", 0.0969, 0.7444, 0.8021], ["O", 0.9775, 0.2838, 0.9138], ["O", 0.6909, 0.1409, 0.6982], ["Ta", 0.6622, 0.4947, 0.8216], ["O", 0.3193, 0.9244, 0.9117], ["Ti", 0.8149, 0.8311, 0.6656], ["O", 0.4988, 0.2542, 0.9098], ["Ta", 0.1443, 0.6631, 0.7323], ["O", 0.6737, 0.8156, 0.8142], ["O", 0.7821, 0.4096, 0.8114], ["O", 0.051, 0.2385, 0.861], ["Ta", 0.1769, 0.0172, 0.6696], ["O", 0.3407, 0.4749, 0.8459], ["Ta", 0.1233, 0.4924, 0.6632], ["Ti", 0.9224, 0.9571, 0.7265], ["O", 0.9931, 0.022, 0.9667], ["O", 0.5265, 0.5197, 0.7974], ["Ta", 0.7704, 0.586, 0.7249], ["O", 0.8176, 0.6674, 0.64], ["O", 0.5512, 0.5083, 0.7364], ["O", 0.3058, 0.1528, 0.6401], ["O", 0.4861, 0.8575, 0.694], ["Ta", 0.6349, 0.9538, 0.9355], ["Ti", 0.1579, 0.3825, 0.8353], ["Ti", 0.8756, 0.1422, 0.8783], ["O", 0.3325, 0.6501, 0.964], ["Ta", 0.4999, 0.6596, 0.8281], ["O", 0.2343, 0.8198, 0.8578], ["Ti", 0.9776, 0.1563, 0.9445], ["Ti", 0.354, 0.5945, 0.927], ["O", 0.5204, 0.9956, 0.9633], ["O", 0.0703, 0.9462, 0.9211], ["O", 0.2967, 0.6183, 0.7378], ["O", 0.4352, 0.7693, 0.8511], ["O", 0.1725, 0.852, 0.6408], ["O", 0.2321, 0.8561, 0.7468]]}, "structure_after_r2scan": {"lattice_angstrom": [[9.228, 5.328, 0.0], [-9.228, 5.328, 0.0], [0.0, 0.0, 45.357]], "sites_fractional": [["Si", 0.9995, 0.5026, 0.6015], ["Si", 0.1668, 0.8354, 0.6044], ["Si", 0.9997, 0.9986, 0.6046], ["Si", 0.1679, 0.3365, 0.604], ["Si", 0.3334, 0.6678, 0.6038], ["Si", 0.3312, 0.1649, 0.6044], ["Si", 0.5032, 0.5014, 0.6034], ["Si", 0.6705, 0.8332, 0.6042], ["Si", 0.4982, 0.9971, 0.6044], ["Si", 0.6667, 0.3319, 0.6046], ["Si", 0.8322, 0.6664, 0.6035], ["Si", 0.8322, 0.1708, 0.6058], ["C", 0.1676, 0.6693, 0.5899], ["C", 0.3337, 0.0003, 0.5902], ["C", 0.1655, 0.1679, 0.5911], ["C", 0.335, 0.5015, 0.5906], ["C", 0.5018, 0.8323, 0.5909], ["C", 0.4994, 0.3314, 0.5909], ["C", 0.6676, 0.6675, 0.5892], ["C", 0.8351, 0.0041, 0.5915], ["C", 0.6648, 0.1654, 0.591], ["C", 0.8316, 0.4993, 0.59], ["C", 0.9998, 0.8331, 0.5902], ["C", 0.0001, 0.3345, 0.5903], ["Si", 0.1671, 0.6677, 0.5484], ["Si", 0.3335, 0.0001, 0.5488], ["Si", 0.1661, 0.1668, 0.549], ["Si", 0.3338, 0.5004, 0.5488], ["Si", 0.5004, 0.8328, 0.5489], ["Si", 0.4999, 0.3324, 0.549], ["Si", 0.6668, 0.667, 0.5484], ["Si", 0.8338, 0.0011, 0.5493], ["Si", 0.666, 0.1662, 0.5491], ["Si", 0.8326, 0.4998, 0.5484], ["Si", 0.9999, 0.8332, 0.5487], ["Si", 0.9997, 0.3328, 0.5487], ["C", 0.1667, 0.5, 0.5349], ["C", 0.3333, 0.8333, 0.5349], ["C", 0.1667, 1.0, 0.5349], ["C", 0.3333, 0.3333, 0.5349], ["C", 0.5, 0.6667, 0.5349], ["C", 0.5, 0.1667, 0.5349], ["C", 0.6667, 0.5, 0.5349], ["C", 0.8333, 0.8333, 0.5349], ["C", 0.6667, 1.0, 0.5349], ["C", 0.8333, 0.3333, 0.5349], ["C", 0.0, 0.6667, 0.5349], ["C", 0.0, 0.1667, 0.5349], ["Si", 0.1667, 0.5, 0.4932], ["Si", 0.3333, 0.8333, 0.4932], ["Si", 0.1667, 1.0, 0.4932], ["Si", 0.3333, 0.3333, 0.4932], ["Si", 0.5, 0.6667, 0.4932], ["Si", 0.5, 0.1667, 0.4932], ["Si", 0.6667, 0.5, 0.4932], ["Si", 0.8333, 0.8333, 0.4932], ["Si", 0.6667, 1.0, 0.4932], ["Si", 0.8333, 0.3333, 0.4932], ["Si", 0.0, 0.6667, 0.4932], ["Si", 0.0, 0.1667, 0.4932], ["C", 0.1667, 0.6667, 0.4793], ["C", 0.3333, 0.0, 0.4793], ["C", 0.1667, 0.1667, 0.4793], ["C", 0.3333, 0.5, 0.4793], ["C", 0.5, 0.8333, 0.4793], ["C", 0.5, 0.3333, 0.4793], ["C", 0.6667, 0.6667, 0.4793], ["C", 0.8333, 0.0, 0.4793], ["C", 0.6667, 0.1667, 0.4793], ["C", 0.8333, 0.5, 0.4793], ["C", 0.0, 0.8333, 0.4793], ["C", 0.0, 0.3333, 0.4793], ["Si", 0.1667, 0.6667, 0.4376], ["Si", 0.3333, 0.0, 0.4376], ["Si", 0.1667, 0.1667, 0.4376], ["Si", 0.3333, 0.5, 0.4376], ["Si", 0.5, 0.8333, 0.4376], ["Si", 0.5, 0.3333, 0.4376], ["Si", 0.6667, 0.6667, 0.4376], ["Si", 0.8333, 0.0, 0.4376], ["Si", 0.6667, 0.1667, 0.4376], ["Si", 0.8333, 0.5, 0.4376], ["Si", 0.0, 0.8333, 0.4376], ["Si", 0.0, 0.3333, 0.4376], ["C", 1.0, 0.5, 0.4239], ["C", 0.1667, 0.8333, 0.4239], ["C", 0.0, 0.0, 0.4239], ["C", 0.1667, 0.3333, 0.4239], ["C", 0.3333, 0.6667, 0.4239], ["C", 0.3333, 0.1667, 0.4239], ["C", 0.5, 0.5, 0.4239], ["C", 0.6667, 0.8333, 0.4239], ["C", 0.5, 1.0, 0.4239], ["C", 0.6667, 0.3333, 0.4239], ["C", 0.8333, 0.6667, 0.4239], ["C", 0.8333, 0.1667, 0.4239], ["Si", 1.0, 0.5, 0.3821], ["Si", 0.1667, 0.8333, 0.3821], ["Si", 0.0, 0.0, 0.3821], ["Si", 0.1667, 0.3333, 0.3821], ["Si", 0.3333, 0.6667, 0.3821], ["Si", 0.3333, 0.1667, 0.3821], ["Si", 0.5, 0.5, 0.3821], ["Si", 0.6667, 0.8333, 0.3821], ["Si", 0.5, 1.0, 0.3821], ["Si", 0.6667, 0.3333, 0.3821], ["Si", 0.8333, 0.6667, 0.3821], ["Si", 0.8333, 0.1667, 0.3821], ["C", 0.1667, 0.6667, 0.3682], ["C", 0.3333, 0.0, 0.3682], ["C", 0.1667, 0.1667, 0.3682], ["C", 0.3333, 0.5, 0.3682], ["C", 0.5, 0.8333, 0.3682], ["C", 0.5, 0.3333, 0.3682], ["C", 0.6667, 0.6667, 0.3682], ["C", 0.8333, 0.0, 0.3682], ["C", 0.6667, 0.1667, 0.3682], ["C", 0.8333, 0.5, 0.3682], ["C", 0.0, 0.8333, 0.3682], ["C", 0.0, 0.3333, 0.3682], ["H", 0.1667, 0.6667, 0.3446], ["H", 0.3333, 0.0, 0.3446], ["H", 0.1667, 0.1667, 0.3446], ["H", 0.3333, 0.5, 0.3446], ["H", 0.5, 0.8333, 0.3446], ["H", 0.5, 0.3333, 0.3446], ["H", 0.6667, 0.6667, 0.3446], ["H", 0.8333, 0.0, 0.3446], ["H", 0.6667, 0.1667, 0.3446], ["H", 0.8333, 0.5, 0.3446], ["H", 0.0, 0.8333, 0.3446], ["H", 0.0, 0.3333, 0.3446], ["Si", 0.9969, 0.4959, 0.9996], ["Si", 0.1685, 0.8336, 0.0009], ["Si", 0.9996, 0.0009, 0.0023], ["Si", 0.1642, 0.3296, 0.0003], ["Si", 0.3327, 0.6625, 0.0001], ["Si", 0.3327, 0.1643, 0.9995], ["Si", 0.4986, 0.4988, 0.0009], ["Si", 0.6653, 0.8296, 0.0012], ["Si", 0.5028, 0.9982, 0.9998], ["Si", 0.6629, 0.3388, 0.9983], ["Si", 0.8394, 0.6736, 0.9973], ["Si", 0.8295, 0.163, 0.0015], ["C", 0.1649, 0.6636, 0.0129], ["C", 0.3365, 0.9996, 0.0136], ["C", 0.1683, 0.1665, 0.0144], ["C", 0.3308, 0.4968, 0.0141], ["C", 0.4986, 0.8307, 0.0141], ["C", 0.497, 0.3314, 0.014], ["C", 0.6689, 0.6654, 0.0133], ["C", 0.8305, 0.9977, 0.0151], ["C", 0.6657, 0.17, 0.0127], ["C", 0.8335, 0.5024, 0.0122], ["C", 0.0022, 0.8348, 0.0141], ["C", 0.9975, 0.3308, 0.0139], ["Si", 0.1661, 0.6658, 0.0552], ["Si", 0.3343, 0.0003, 0.0553], ["Si", 0.1677, 0.1671, 0.0557], ["Si", 0.3326, 0.499, 0.0556], ["Si", 0.4994, 0.8327, 0.0555], ["Si", 0.4992, 0.3326, 0.0554], ["Si", 0.6676, 0.6664, 0.0552], ["Si", 0.8325, 0.9994, 0.0561], ["Si", 0.6663, 0.1678, 0.0551], ["Si", 0.8331, 0.5007, 0.0546], ["Si", 0.0, 0.8331, 0.0555], ["Si", 0.9994, 0.3329, 0.0556], ["C", 0.1667, 0.5, 0.0693], ["C", 0.3333, 0.8333, 0.0693], ["C", 0.1667, 1.0, 0.0693], ["C", 0.3333, 0.3333, 0.0693], ["C", 0.5, 0.6667, 0.0693], ["C", 0.5, 0.1667, 0.0693], ["C", 0.6667, 0.5, 0.0693], ["C", 0.8333, 0.8333, 0.0693], ["C", 0.6667, 1.0, 0.0693], ["C", 0.8333, 0.3333, 0.0693], ["C", 0.0, 0.6667, 0.0693], ["C", 0.0, 0.1667, 0.0693], ["Si", 0.1667, 0.5, 0.111], ["Si", 0.3333, 0.8333, 0.111], ["Si", 0.1667, 1.0, 0.111], ["Si", 0.3333, 0.3333, 0.111], ["Si", 0.5, 0.6667, 0.111], ["Si", 0.5, 0.1667, 0.111], ["Si", 0.6667, 0.5, 0.111], ["Si", 0.8333, 0.8333, 0.111], ["Si", 0.6667, 1.0, 0.111], ["Si", 0.8333, 0.3333, 0.111], ["Si", 0.0, 0.6667, 0.111], ["Si", 0.0, 0.1667, 0.111], ["C", 0.1667, 0.6667, 0.1249], ["C", 0.3333, 0.0, 0.1249], ["C", 0.1667, 0.1667, 0.1249], ["C", 0.3333, 0.5, 0.1249], ["C", 0.5, 0.8333, 0.1249], ["C", 0.5, 0.3333, 0.1249], ["C", 0.6667, 0.6667, 0.1249], ["C", 0.8333, 0.0, 0.1249], ["C", 0.6667, 0.1667, 0.1249], ["C", 0.8333, 0.5, 0.1249], ["C", 0.0, 0.8333, 0.1249], ["C", 0.0, 0.3333, 0.1249], ["Si", 0.1667, 0.6667, 0.1665], ["Si", 0.3333, 0.0, 0.1665], ["Si", 0.1667, 0.1667, 0.1665], ["Si", 0.3333, 0.5, 0.1665], ["Si", 0.5, 0.8333, 0.1665], ["Si", 0.5, 0.3333, 0.1665], ["Si", 0.6667, 0.6667, 0.1665], ["Si", 0.8333, 0.0, 0.1665], ["Si", 0.6667, 0.1667, 0.1665], ["Si", 0.8333, 0.5, 0.1665], ["Si", 0.0, 0.8333, 0.1665], ["Si", 0.0, 0.3333, 0.1665], ["C", 1.0, 0.5, 0.1803], ["C", 0.1667, 0.8333, 0.1803], ["C", 0.0, 0.0, 0.1803], ["C", 0.1667, 0.3333, 0.1803], ["C", 0.3333, 0.6667, 0.1803], ["C", 0.3333, 0.1667, 0.1803], ["C", 0.5, 0.5, 0.1803], ["C", 0.6667, 0.8333, 0.1803], ["C", 0.5, 1.0, 0.1803], ["C", 0.6667, 0.3333, 0.1803], ["C", 0.8333, 0.6667, 0.1803], ["C", 0.8333, 0.1667, 0.1803], ["Si", 1.0, 0.5, 0.222], ["Si", 0.1667, 0.8333, 0.222], ["Si", 0.0, 0.0, 0.222], ["Si", 0.1667, 0.3333, 0.222], ["Si", 0.3333, 0.6667, 0.222], ["Si", 0.3333, 0.1667, 0.222], ["Si", 0.5, 0.5, 0.222], ["Si", 0.6667, 0.8333, 0.222], ["Si", 0.5, 1.0, 0.222], ["Si", 0.6667, 0.3333, 0.222], ["Si", 0.8333, 0.6667, 0.222], ["Si", 0.8333, 0.1667, 0.222], ["C", 0.1667, 0.6667, 0.236], ["C", 0.3333, 0.0, 0.236], ["C", 0.1667, 0.1667, 0.236], ["C", 0.3333, 0.5, 0.236], ["C", 0.5, 0.8333, 0.236], ["C", 0.5, 0.3333, 0.236], ["C", 0.6667, 0.6667, 0.236], ["C", 0.8333, 0.0, 0.236], ["C", 0.6667, 0.1667, 0.236], ["C", 0.8333, 0.5, 0.236], ["C", 0.0, 0.8333, 0.236], ["C", 0.0, 0.3333, 0.236], ["H", 0.1667, 0.6667, 0.2595], ["H", 0.3333, 0.0, 0.2595], ["H", 0.1667, 0.1667, 0.2595], ["H", 0.3333, 0.5, 0.2595], ["H", 0.5, 0.8333, 0.2595], ["H", 0.5, 0.3333, 0.2595], ["H", 0.6667, 0.6667, 0.2595], ["H", 0.8333, 0.0, 0.2595], ["H", 0.6667, 0.1667, 0.2595], ["H", 0.8333, 0.5, 0.2595], ["H", 0.0, 0.8333, 0.2595], ["H", 0.0, 0.3333, 0.2595], ["O", 0.1398, 0.3117, 0.9642], ["O", 0.0957, 0.0313, 0.7552], ["O", 0.6771, 0.3403, 0.6413], ["O", 0.9908, 0.6406, 0.7192], ["Ti", 0.8483, 0.8223, 0.8405], ["O", 0.5204, 0.5025, 0.6389], ["O", 0.7924, 0.5094, 0.7636], ["O", 0.5869, 0.7629, 0.7445], ["Ta", 0.6501, 0.2399, 0.8793], ["Ti", 0.3764, 0.8437, 0.6685], ["Ti", 0.7921, 0.2761, 0.6748], ["O", 0.3258, 0.0846, 0.7955], ["O", 0.8045, 0.217, 0.8624], ["Ta", 0.1501, 0.0814, 0.7939], ["Ta", 0.4261, 0.8923, 0.8808], ["O", 0.8336, 0.0103, 0.9179], ["O", 0.6641, 0.6087, 0.8485], ["O", 0.3163, 0.6648, 0.6404], ["O", 0.7092, 0.5796, 0.9159], ["O", 0.8958, 0.7766, 0.8783], ["O", 0.3087, 0.9524, 0.688], ["O", 0.6643, 0.8347, 0.9649], ["O", 0.4998, 0.0604, 0.8591], ["O", 0.2141, 0.6489, 0.6898], ["Ta", 0.3869, 0.2845, 0.7222], ["O", 0.3288, 0.1524, 0.9629], ["O", 0.8644, 0.658, 0.8141], ["O", 0.4992, 0.7908, 0.9136], ["O", 0.0047, 0.5096, 0.6384], ["O", 0.1802, 0.843, 0.9649], ["O", 0.6482, 0.3588, 0.9628], ["O", 0.3947, 0.6323, 0.7965], ["Ta", 0.9131, 0.7445, 0.9178], ["O", 0.8294, 0.1923, 0.6414], ["O", 0.8457, 0.0319, 0.7431], ["O", 0.9892, 0.3672, 0.6886], ["O", 0.4882, 0.9772, 0.6403], ["O", 0.4943, 0.4986, 0.9652], ["O", 0.4105, 0.4597, 0.9144], ["Ta", 0.4591, 0.5738, 0.7581], ["O", 0.0057, 0.8862, 0.6904], ["O", 0.79, 0.9156, 0.6954], ["Ta", 0.6638, 0.9529, 0.7234], ["Ta", 0.5559, 0.4192, 0.932], ["O", 0.021, 0.9475, 0.82], ["O", 0.2024, 0.5538, 0.9101], ["O", 0.6217, 0.3484, 0.8504], ["O", 0.848, 0.7672, 0.7405], ["O", 0.7566, 0.423, 0.6948], ["O", 0.1518, 0.5165, 0.8307], ["O", 0.8642, 0.7016, 0.9618], ["O", 0.7238, 0.6452, 0.6889], ["O", 0.6181, 0.0616, 0.9051], ["O", 0.434, 0.1634, 0.7424], ["Ta", 0.9986, 0.4649, 0.9222], ["O", 0.0172, 0.6521, 0.9131], ["O", 0.8123, 0.3804, 0.9055], ["O", 0.0525, 0.5117, 0.7617], ["Ta", 0.2668, 0.721, 0.8218], ["O", 0.0013, 0.9808, 0.641], ["Ta", 0.4048, 0.9952, 0.7677], ["Ti", 0.9437, 0.5471, 0.7895], ["O", 0.8236, 0.1445, 0.9644], ["O", 0.9896, 0.4784, 0.963], ["O", 0.5779, 0.0221, 0.7523], ["O", 0.8305, 0.9651, 0.8592], ["O", 0.4118, 0.8915, 0.8007], ["O", 0.1736, 0.261, 0.8038], ["Ti", 0.6417, 0.4776, 0.664], ["O", 0.693, 0.8314, 0.6399], ["O", 0.3114, 0.3649, 0.7486], ["O", 0.4888, 0.3592, 0.6868], ["O", 0.1704, 0.3593, 0.6404], ["O", 0.2224, 0.1526, 0.6989], ["Ti", 0.2444, 0.9859, 0.9383], ["O", 0.1212, 0.7203, 0.8007], ["O", 0.9909, 0.2807, 0.9138], ["O", 0.7098, 0.1315, 0.699], ["Ta", 0.6882, 0.4867, 0.8187], ["O", 0.3271, 0.9249, 0.911], ["Ti", 0.8253, 0.8226, 0.6646], ["O", 0.5188, 0.2595, 0.9075], ["Ta", 0.1642, 0.6449, 0.7325], ["O", 0.6991, 0.8077, 0.8152], ["O", 0.8148, 0.4021, 0.8114], ["O", 0.0807, 0.2315, 0.8635], ["Ta", 0.1858, 0.0047, 0.6688], ["O", 0.3756, 0.4632, 0.847], ["Ta", 0.1319, 0.4883, 0.6624], ["Ti", 0.9422, 0.9442, 0.7268], ["O", 0.9959, 0.0181, 0.9667], ["O", 0.5497, 0.5148, 0.7959], ["Ta", 0.7884, 0.5746, 0.7246], ["O", 0.8224, 0.6619, 0.6396], ["O", 0.5685, 0.4961, 0.736], ["O", 0.3101, 0.1477, 0.6402], ["O", 0.5024, 0.8516, 0.6944], ["Ta", 0.6454, 0.9591, 0.9369], ["Ti", 0.1915, 0.3694, 0.8371], ["Ti", 0.8988, 0.1332, 0.8784], ["O", 0.3348, 0.6505, 0.9643], ["Ta", 0.5243, 0.6519, 0.8291], ["O", 0.25, 0.8013, 0.8576], ["Ti", 0.9854, 0.1545, 0.9447], ["Ti", 0.3671, 0.5926, 0.9284], ["O", 0.5232, 0.9944, 0.9636], ["O", 0.0767, 0.9448, 0.9211], ["O", 0.3137, 0.5976, 0.7382], ["O", 0.4601, 0.7604, 0.8525], ["O", 0.1735, 0.8457, 0.6405], ["O", 0.2599, 0.838, 0.747]]}, "definitions": "The barrier for holes is the channel's valence edge less the insulator's, and that for electrons is the insulator's conduction edge less the channel's. By our own rule, the glass's valence edge passes over one filled level for every 20 anions, which in oxides usually puts it 0.2 to 0.7 eV under the highest, and with nitrogen can put it further. Its conduction edge passes over up to as many empty levels that are spread over fewer than ten atoms.", "notes_on_the_results": {"known_limit": "Against 12 measured cases on GaN and SiC, ten of this method's conduction edges were within about 0.8 eV, as often high as low. MgO's was about 3 eV too low, and that of an oxide of Al and Ti 1.5 eV too high. So a change in the barrier for electrons between insulators was no better than predicting none. "}, "run_times": ["r²SCAN and HSE06 on the channel's crystal (8 atoms): 8 s on 16 vCPUs (Intel Xeon).", "melt, quench and vibrations of the glass with PET-MAD, 6 runs (99 atoms): 1,526 to 2,087 s each on 4 vCPUs (AMD EPYC).", "r²SCAN relaxation of the glass in the DFT code, 6 runs (99 atoms): 142 to 1,364 s each on 16 vCPUs (AMD EPYC, Intel Xeon).", "levels of the glass in the DFT code, once with HSE06 and twice with dielectric-dependent PBE0, 6 runs (99 atoms): 264 to 452 s each on 16 vCPUs (AMD EPYC, Intel Xeon).", "melt and quench of the insulator on the channel with PET-MAD, 10 runs (279 atoms): 849 to 2,182 s each on 16 vCPUs (AMD EPYC, Intel Xeon).", "r²SCAN relaxation of the stack in the DFT code, 10 runs (375 atoms): 175 to 497 s each on 16 vCPUs (AMD EPYC, Intel Xeon)."]}